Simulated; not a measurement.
{"formula": "Sr3WO6", "space_group": "Cc", "property": "surface energy and band edges", "of": {"face": "(0 0 1)", "terminations": ["Sr, with O at 0.37 Å, SrO at 0.62 Å, SrO3 at 0.79 Å, 2 O at 1.21 Å, Sr at 1.35 Å, O at 1.49 Å, W3O2 at 2.02 Å, O at 2.63 Å and O at 2.97 Å beneath it as cut", "Sr, with Sr at 0.29 Å, SrO4 at 0.95 Å, Sr2O at 1.19 Å and 2 O at 1.39 Å beneath it as cut"]}, "method": {"name": "r²SCAN on a slab", "program": "dft"}, "notes": ["The cut breaks 23.6 Sr–O (2.37 to 2.99 Å) bonds per nm², for the two new faces together.", "The slab's two sides differ, so its energy and stress are their means, and any pair of numbers is in the order of the terminations.", "The slab is bare and stoichiometric. A learned potential (PET-OMat) chose its cut.", "The values leave out spin–orbit coupling.", "The remaining notes are on the crystal's structure and ground state.", "In a wide-gap oxide of Ti, V, Nb, Ta, Mo or W, the gap in r²SCAN is typically 0 to 15% below the measured edge of absorption, by our tests."], "caution": "Some of these results are doubtful; see the notes after them.", "values": {"mean_surface_energy_J_per_m2": null, "ionisation_energy_eV": null, "electron_affinity_eV": null}, "structure": {"cell": {"a": 10.074, "b": 17.693, "c": 10.182, "beta": 108.66}, "sites": [["Sr", "4a", 0, 0.0674, 0], ["Sr", "4a", 0.0606, 0.259, 0.8729], ["Sr", "4a", 0.0664, 0.1046, 0.3821], ["Sr", "4a", 0.1001, 0.4251, 0.4006], ["Sr", "4a", 0.3269, 0.4051, 0.124], ["Sr", "4a", 0.335, 0.2645, 0.6063], ["Sr", "4a", 0.3382, 0.0918, 0.1838], ["Sr", "4a", 0.4192, 0.223, 0.9697], ["Sr", "4a", 0.4344, 0.0756, 0.5438], ["W", "4a", 0.2027, 0.0846, 0.7504], ["W", "4a", 0.2052, 0.4179, 0.7557], ["W", "4a", 0.2107, 0.2542, 0.2606], ["O", "4a", 0.0429, 0.382, 0.6104], ["O", "4a", 0.049, 0.0235, 0.7591], ["O", "4a", 0.0768, 0.156, 0.6282], ["O", "4a", 0.0905, 0.4148, 0.8762], ["O", "4a", 0.0923, 0.1701, 0.1723], ["O", "4a", 0.1028, 0.3165, 0.1215], ["O", "4a", 0.1184, 0.2708, 0.393], ["O", "4a", 0.1503, 0.4805, 0.1982], ["O", "4a", 0.2006, 0.137, 0.9156], ["O", "4a", 0.2052, 0.0276, 0.5826], ["O", "4a", 0.2728, 0.316, 0.8165], ["O", "4a", 0.3098, 0.4119, 0.6287], ["O", "4a", 0.3197, 0.1755, 0.3923], ["O", "4a", 0.3421, 0.333, 0.3598], ["O", "4a", 0.3403, 0.0122, 0.8515], ["O", "4a", 0.3435, 0.2375, 0.1661], ["O", "4a", 0.3542, 0.4579, 0.9083], ["O", "4a", 0.3646, 0.1434, 0.7425]], "relaxed_in": "r²SCAN", "starting_structure": "a calculated one from the Materials Project", "slab": {"atoms": 180, "thickness_A": 28.9, "surface_cell": {"a": 10.07, "b": 10.18, "gamma": 60.3}}}, "ground_state": {"method": "r²SCAN", "program": "dft", "energy_above_hull_meV_per_atom": 0, "magnetic_order": "none"}, "notes_on_the_results": {"notes": ["As cut, the slab has an electric field inside, from a polar cut or from charge that passes between its sides, and it wasn't relaxed. Another termination of this face needn't have one. Such a field tilts a slab's levels, and makes its energy depend on its thickness. So its figures are unreliable, and none is given as a value."], "on_the_method": {"known_error": "None applies, since it gives no value."}}, "run_times": {"this_property": ["The learned potential PET-OMat, first guess at the structure, which DFT may not use (60 atoms): 21 s on 4 vCPUs (AMD EPYC).", "The learned potential PET-OMat, screening and relaxations of candidate slabs, 9 runs: from 10 s (at most 128 atoms) to 16 min (at most 200 atoms, 7 faces) on 16 vCPUs (AMD EPYC), summing to 46 min.", "r²SCAN single point, 27 runs: from 15 s (60 atoms, 12 k-points) to 25 min (180 atoms, 36 k-points, cell with vacuum) on 16 vCPUs (AMD EPYC), summing to 3.1 h.", "r²SCAN single point, 4 runs (300 atoms, 20 k-points, cell with vacuum): 31 to 42 min each on 32 vCPUs (Intel Xeon), summing to 2.5 h.", "r²SCAN relaxation in a fixed cell, 2 runs (4 k-points, cell with vacuum): 1.8 min (120 atoms, 7 steps) and 5.8 min (180 atoms, 14 steps) on 16 vCPUs (AMD EPYC).", "r²SCAN single point with band energies, 2 runs: 14 s (60 atoms, 8 k-points, bands at 1 k-point) and 7.0 min (180 atoms, 4 k-points, bands at 14 k-points, cell with vacuum) on 16 vCPUs (AMD EPYC).", "HSE06 single point (60 atoms, 8 k-points): 30 s on 32 vCPUs (AMD EPYC).", "Together these used 146 vCPU-hours.", "These runs were for 10 cuts of its faces together."]}}